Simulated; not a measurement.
{"formula": "U2PuN3", "space_group": "Immm", "property": "electric field gradients and quadrupole couplings", "method": {"name": "r²SCAN", "program": "dft", "known_error": "In our tests on 74 crystals, none a known magnet or with a U, 83 quadrupole couplings lay typically 10% from the measured ones, but small ones can be far off, and in four salts with nearly degenerate d orbitals Fe's Mössbauer splittings were mostly 1.6 to 3 times too large."}, "notes": ["The gradients are for atoms at rest. Vzz is the tensor's principal value of largest size. A coupling is the size of eQVzz/h, for the isotope's tabulated quadrupole moment Q (Stone, IAEA, INDC(NDS)-0833, 2021). A site's number counts its element's sites in the structure's order.", "Spin–orbit coupling is left out, which can move the gradients at and beside U and Pu. In our tests it moved some heavy elements' by next to nothing, and Bi's in Bi₂Se₃ by over half.", "The gradients are those of the magnetic state, whose order, uneven filling of the orbitals or slight distortion can give a site a gradient or an asymmetry that the structure's symmetry forbids. Where it makes a site's atoms differ, the largest is given. An NQR line leaves out the hyperfine field of that order, which would split it.", "The remaining notes are on the crystal's structure and ground state.", "A partly filled 5f shell has several states in r²SCAN, and a calculation can end in one that is up to 0.1 eV per atom above the lowest, with another gap and another ranking of the magnetic orders. In our tests, r²SCAN's volumes for metals with moments on uranium, plutonium or americium ran from 6% too small to 15% too large. In our tests against measurement, r²SCAN bound U₂N₃ too strongly, by 0.12 to 0.15 eV per atom, though it had UN's formation energy right.", "The ground state's moments on uranium and plutonium are the spins alone, without the orbital moments that spin–orbit coupling brings. The real moments on uranium and plutonium, and their order, may be quite different, and in many such metals they vanish.", "r²SCAN can give a metal moments that are too large, or that the real one lacks, and can choose the wrong order."], "caution": "Some of these results are doubtful; see the notes after them.", "values": {"sites": {"U": {"Vzz_1e21_V_per_m2": null}, "Pu": {"Vzz_1e21_V_per_m2": null}, "N1": {"Vzz_1e21_V_per_m2": -0.55, "asymmetry": 0.89, "Vzz_axis": "at 47° to its shortest bond (to U)", "isotope": "14N", "quadrupole_coupling_size_MHz": 0.271, "highest_NQR_line_MHz": 0.264}, "N2": {"Vzz_1e21_V_per_m2": -0.33, "asymmetry": 0.43, "Vzz_axis": "at 55° to its shortest bond (to U)", "isotope": "14N", "quadrupole_coupling_size_MHz": 0.162, "highest_NQR_line_MHz": 0.139}}}, "structure": {"cell": {"a": 3.437, "b": 4.928, "c": 10.534}, "sites": [["U", "4i", 0, 0, 0.3338], ["Pu", "2a", 0, 0, 0], ["N", "2d", 0.5, 0, 0.5], ["N", "4j", 0.5, 0, 0.1744]], "relaxed_in": "r²SCAN", "starting_structure": "a calculated one from the Alexandria database"}, "ground_state": {"method": "r²SCAN", "program": "dft", "energy_above_hull_meV_per_atom": 10, "magnetic_order": "antiferromagnetic"}, "notes_on_the_results": {"notes": ["In 10²¹ V/m², Vzz comes out as −8.8 (asymmetry 0.64) at U and +16.0 (asymmetry 0.92) at Pu. That isn't given as a value, since the f shell may be partly filled, and this calculation can't be relied on for which of its orbitals are filled.", "By Löwdin's projections, N1's p orbital along the axis of Vzz holds 1.32 electrons, and the two across it 1.31 each on average; N2's p orbital along the axis of Vzz holds 1.32 electrons, and the two across it 1.31 each on average. These counts move charge from anions to cations, so they compare only between sites with like neighbours, and to about 0.03 electron. In our tests an imbalance of under 0.2 electron followed the gradient poorly.", "Where the asymmetry is near 1, Vzz's sign and axis say little.", "The remaining notes are on the crystal's structure and ground state.", "In its magnetic order, a distortion strains the crystal by up to 1.5% and shifts atoms by up to 0.02 Å, which is averaged out in the structure that is given.", "DFT can miss strong correlation in the 5f bands of uranium and plutonium, so the real states at the Fermi level may be quite different.", "Spin–orbit coupling takes the ground state's density of states at the Fermi level from 0.63 to 0.88 per eV per atom. So large a change may come from a sharp peak, and is then unreliable."]}, "run_times": {"this_property": ["r²SCAN single point with electric field gradients, 2 runs (12 atoms, spin-polarised): 49 s (525 k-points) and 90 s (1,152 k-points) on 16 vCPUs (AMD EPYC).", "r²SCAN single point (12 atoms, 525 k-points, spin-polarised): 54 s on 16 vCPUs (AMD EPYC).", "Together these used 51 vCPU-minutes."]}}